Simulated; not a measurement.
{"formula": "Ba2Co(SeO3)2Cl2", "space_group": "Pnnm", "property": "a calculation that gave no result", "of": {"calculation": "magnetocrystalline anisotropy", "settings": {"functional": "r2SCAN", "self-consistent": false}}, "method": {"name": "magnetocrystalline anisotropy, for the crystal as relaxed in r²SCAN+U (U = 2.3 eV on Co)", "program": "dft"}, "notes": ["The remaining notes are on the crystal's structure and ground state.", "In our tests on oxides, the gap in r²SCAN with a U missed measured ones by 0.5 eV on average, and was about as often too wide as too narrow.", "r²SCAN+U can choose the wrong magnetic order, or give one to a crystal that really has none."], "structure": {"cell": {"a": 6.781, "b": 12.687, "c": 5.398}, "sites": [["Ba", "4g", 0.2981, 0.269, 0], ["Co", "2a", 0, 0, 0], ["Se", "4g", 0.2459, 0.5728, 0], ["Cl", "4g", 0.3218, 0.897, 0], ["O", "4g", 0.0881, 0.6745, 0], ["O", "8h", 0.1005, 0.1086, 0.2599]], "relaxed_in": "r²SCAN+U (U = 2.3 eV on Co)", "starting_structure": "a measured one from the Crystallography Open Database"}, "ground_state": {"method": "r²SCAN+U", "program": "dft", "energy_above_hull_meV_per_atom": 0, "magnetic_order": "antiferromagnetic"}, "notes_on_the_results": {"notes": ["The anisotropy is not settled, since the spins' response to spin–orbit coupling comes out unstable. An unstable response may be the method's fault, or the calculated collinear order may be no minimum."]}, "run_times": {"this_calculation": ["r²SCAN single point with force-theorem magnetic anisotropy, stopped by an error, 3 runs (52 atoms, 18 k-points, spin-polarised): 8.2 to 12 min each on 16 vCPUs (AMD EPYC), summing to 29 min."]}}